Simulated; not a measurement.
{"formula": "Hf2Co7", "space_group": "Fmmm", "property": "electric field gradients and quadrupole couplings", "method": {"name": "r²SCAN", "program": "dft", "known_error": "In our tests on 74 crystals, none a known magnet or with a U, 83 quadrupole couplings lay typically 10% from the measured ones, but small ones can be far off, and in four salts with nearly degenerate d orbitals Fe's Mössbauer splittings were mostly 1.6 to 3 times too large."}, "notes": ["The gradients are for atoms at rest. Vzz is the tensor's principal value of largest size. A coupling is the size of eQVzz/h, for the isotope's tabulated quadrupole moment Q (Stone, IAEA, INDC(NDS)-0833, 2021). A site's number counts its element's sites in the structure's order.", "Spin–orbit coupling is left out, which can move the gradients at and beside Hf. In our tests it moved some heavy elements' by next to nothing, and Bi's in Bi₂Se₃ by over half.", "The gradients are those of the magnetic state, whose order, uneven filling of the orbitals or slight distortion can give a site a gradient or an asymmetry that the structure's symmetry forbids. Where it makes a site's atoms differ, the largest is given. An NQR line leaves out the hyperfine field of that order, which would split it.", "The remaining notes are on the crystal's structure and ground state.", "r²SCAN puts the magnetic metals Cr, Fe and Co too low in energy beside many of their compounds, so one that has been made can seem unstable, most of all where that element is among its competing phases.", "r²SCAN can give a metal moments that are too large, or that the real one lacks, and can choose the wrong order."], "caution": "Some of these results are doubtful; see the notes after them.", "structure": {"cell": {"a": 4.545, "b": 8.482, "c": 12.003}, "sites": [["Hf", "8i", 0, 0, 0.3631], ["Co", "4a", 0, 0, 0], ["Co", "8e", 0.25, 0.25, 0], ["Co", "16m", 0, 0.1666, 0.1729]], "relaxed_in": "r²SCAN", "starting_structure": "a calculated one from the Materials Project"}, "values": {"sites": {"Hf": {"Vzz_1e21_V_per_m2": 9.61, "asymmetry": 0.5, "isotope": "177Hf", "quadrupole_coupling_size_MHz": 783, "highest_NQR_line_MHz": 163}, "Co1": {"Vzz_1e21_V_per_m2": -4.4, "asymmetry": 0.57, "Vzz_axis": "along b", "isotope": "59Co", "quadrupole_coupling_size_MHz": 44.7, "highest_NQR_line_MHz": 9.25}, "Co2": {"Vzz_1e21_V_per_m2": 3.53, "asymmetry": 0.9, "Vzz_axis": "at 40° to its shortest bond (to Co)", "isotope": "59Co", "quadrupole_coupling_size_MHz": 35.9, "highest_NQR_line_MHz": 7.01}, "Co3": {"Vzz_1e21_V_per_m2": 0.48, "asymmetry": 0.79, "Vzz_axis": "at 60° to its shortest bond (to Co)", "isotope": "59Co", "quadrupole_coupling_size_MHz": 4.87, "highest_NQR_line_MHz": 0.973}}}, "ground_state": {"method": "r²SCAN", "program": "dft", "energy_above_hull_meV_per_atom": 23, "magnetic_order": "ferromagnetic"}, "notes_on_the_results": {"notes": ["By Löwdin's projections, Co1's d orbitals hold 7.81 electrons, and dxy + dx²−y² − (dxz + dyz)/2 − dz² is −0.01, with z along the axis of Vzz; Co2's d orbitals hold 7.77 electrons, and dxy + dx²−y² − (dxz + dyz)/2 − dz² is +0.02, with z along the axis of Vzz; Co3's d orbitals hold 7.76 electrons, and dxy + dx²−y² − (dxz + dyz)/2 − dz² is −0.02, with z along the axis of Vzz. These counts move charge from anions to cations, so they compare only between sites with like neighbours, and to about 0.03 electron. A positive imbalance makes Vzz more positive, but uneven p orbitals, which aren't counted, often outweigh it.", "At Hf, a coarser mesh of k-points may change the gradient by up to a quarter, or by 0.04 × 10²¹ V/m² where it is small.", "Where the asymmetry is near 1, Vzz's sign and axis say little.", "The remaining notes are on the crystal's structure and ground state.", "The crystal's relaxation began in space group C2/m with 18 atoms in the primitive cell, and ended within 0.03 Å of the higher symmetry of space group Fmmm."]}, "run_times": {"this_property": ["r²SCAN single point with electric field gradients, 2 runs (18 atoms, spin-polarised): 2.6 min (384 k-points) and 5.1 min (810 k-points) on 16 vCPUs (AMD EPYC).", "r²SCAN single point (18 atoms, 384 k-points, spin-polarised): 2.5 min on 16 vCPUs (AMD EPYC).", "Together these used 2.7 vCPU-hours."]}}